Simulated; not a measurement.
{"formula": "Ni2CuGa", "space_group": "Fm-3m", "property": "Bader charges", "method": {"name": "r²SCAN, with Bader's analysis of the density", "program": "our DFT code", "known_error": "In our tests on over 100 crystals, our DFT code's and VASP's mean charges of an element differed by 0.01 e in the median, and by about 0.3 e at most, in perchlorates, where our DFT code's match a calculation with all the electrons."}, "notes": ["A Bader charge is not an oxidation state: in a salt it's usually smaller, and in an alloy it also counts how the atoms share the space.", "Our own script averages the atoms' charges, and gives any maximum of the density on a bond between two like atoms of a non-metal or metalloid to those atoms.", "Electrons between the atoms, as in an electride, count as an atom's unless the density has a maximum there."], "caution": "The crystal's structure or ground state is in some doubt; see the notes after the results.", "structure": {"cell": {"a": 5.659}, "sites": [["Ni", "8c", 0.25, 0.25, 0.25], ["Cu", "4a", 0, 0, 0], ["Ga", "4b", 0.5, 0.5, 0.5]], "relaxed_in": "r²SCAN", "starting_structure": "a calculated one from the Alexandria database"}, "values": {"mean_charges_e": {"Ni": -0.19, "Cu": 0.02, "Ga": 0.36}, "mean_basin_volumes_Å3": {"Ni": 11.5, "Cu": 10.8, "Ga": 11.5}}, "ground_state": {"method": "r²SCAN", "program": "our DFT code", "energy_above_hull_meV_per_atom": 19, "magnetic_order": "none"}, "notes_on_the_results": {"notes": ["The remaining notes are on the crystal's structure and ground state.", "The crystal lies 19 meV per atom above another structure of this formula, one from our own calculations in space group I4/mmm."]}, "run_times": {"this_property": ["Our DFT code, r²SCAN single point with Bader charges (4 atoms, 18×18×18 k-mesh): 12 s on 4 vCPUs (AMD EPYC)."]}}